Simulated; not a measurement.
{"formula": "CrCo2InC", "space_group": "P4/mmm", "property": "electric field gradients and quadrupole couplings", "method": {"name": "r²SCAN", "program": "dft", "known_error": "In our tests on 74 crystals, none a known magnet or with a U, 83 quadrupole couplings lay typically 10% from the measured ones, but small ones can be far off, and in four salts with nearly degenerate d orbitals Fe's Mössbauer splittings were mostly 1.6 to 3 times too large."}, "notes": ["The gradients are for atoms at rest. Vzz is the tensor's principal value of largest size. A coupling is the size of eQVzz/h, for the isotope's tabulated quadrupole moment Q (Stone, IAEA, INDC(NDS)-0833, 2021).", "Spin–orbit coupling is left out, which can move the gradients at and beside In. In our tests it moved some heavy elements' by next to nothing, and Bi's in Bi₂Se₃ by over half.", "The gradients are those of the magnetic state, whose order, uneven filling of the orbitals or slight distortion can give a site a gradient or an asymmetry that the structure's symmetry forbids. Where it makes a site's atoms differ, the largest is given. An NQR line leaves out the hyperfine field of that order, which would split it.", "The remaining notes are on the crystal's structure and ground state.", "r²SCAN puts the magnetic metals Cr, Fe and Co too low in energy beside many of their compounds, so one that has been made can seem unstable, most of all where that element is among its competing phases.", "r²SCAN can give a metal moments that are too large, or that the real one lacks, and can choose the wrong order."], "caution": "Some of these results are doubtful; see the notes after them.", "values": {"sites": {"Cr": {"Vzz_1e21_V_per_m2": -8.97, "asymmetry": 0.0, "isotope": "53Cr", "quadrupole_coupling_size_MHz": 32.5, "highest_NQR_line_MHz": 16.3}, "Co": {"Vzz_1e21_V_per_m2": 3.4, "asymmetry": 0.19, "isotope": "59Co", "quadrupole_coupling_size_MHz": 34.5, "highest_NQR_line_MHz": 7.36}, "In": {"Vzz_1e21_V_per_m2": 4.04, "asymmetry": 0.0, "Vzz_axis": "along c", "isotope": "115In", "quadrupole_coupling_size_MHz": 75.3, "highest_NQR_line_MHz": 12.6}, "C": {"Vzz_1e21_V_per_m2": -1.35, "asymmetry": 0.0}}}, "structure": {"cell": {"a": 3.89, "c": 3.899}, "sites": [["Cr", "1a", 0, 0, 0], ["Co", "2e", 0, 0.5, 0.5], ["In", "1c", 0.5, 0.5, 0], ["C", "1b", 0, 0, 0.5]], "relaxed_in": "r²SCAN", "starting_structure": "a calculated one from the Alexandria database"}, "ground_state": {"method": "r²SCAN", "program": "dft", "energy_above_hull_meV_per_atom": 102, "magnetic_order": "ferromagnetic"}, "notes_on_the_results": {"notes": ["By Löwdin's projections, In's p orbital along the axis of Vzz holds 0.80 electrons, and the two across it 0.84 each on average. These counts move charge from anions to cations, so they compare only between sites with like neighbours, and to about 0.03 electron. In our tests an imbalance of under 0.2 electron followed the gradient poorly.", "At Cr, Co and C, a coarser mesh of k-points may change the gradient by up to a quarter, or by 0.04 × 10²¹ V/m² where it is small."]}, "run_times": {"this_property": ["r²SCAN single point with electric field gradients (5 atoms, 6,656 k-points, spin-polarised): 49 s on 16 vCPUs (Intel Xeon).", "r²SCAN single point with electric field gradients (5 atoms, 3,136 k-points, spin-polarised): 2.1 min on 4 vCPUs (Intel Xeon).", "r²SCAN single point (5 atoms, 1,458 k-points, spin-polarised): 1.9 min on 4 vCPUs (Intel Xeon).", "Together these used 29 vCPU-minutes."]}}